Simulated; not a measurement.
{"formula": "Sc2BiS", "space_group": "R3m", "property": "electric field gradients and quadrupole couplings", "method": {"name": "r²SCAN", "program": "dft", "known_error": "In our tests on 74 crystals, 83 quadrupole couplings of various elements lay typically 10% from the measured ones, and within 25% four times in five, though small ones can be far off."}, "notes": ["The gradients are for atoms at rest. Vzz is the tensor's principal value of largest size. A coupling is the size of eQVzz/h, for the isotope's tabulated quadrupole moment Q (Stone, IAEA, INDC(NDS)-0833, 2021, and for Bi arXiv:2503.19488). A site's number counts its element's sites in the structure's order. The gradients are calculated with harder PAW data than usual, which can change the gradients at elements other than Bi by about a tenth.", "Spin–orbit coupling is left out, which can move the gradients at and beside Bi. In our tests it moved some heavy elements' by next to nothing, and Bi's in Bi₂Se₃ by over half."], "caution": "Some of these results are doubtful; see the notes after them.", "values": {"sites": {"Sc1": {"Vzz_1e21_V_per_m2": -0.44, "asymmetry": 0.0, "isotope": "45Sc", "quadrupole_coupling_size_MHz": 2.34, "highest_NQR_line_MHz": 0.501}, "Sc2": {"Vzz_1e21_V_per_m2": -0.67, "asymmetry": 0.0, "isotope": "45Sc", "quadrupole_coupling_size_MHz": 3.58, "highest_NQR_line_MHz": 0.767}, "Bi": {"Vzz_1e21_V_per_m2": -28.3, "asymmetry": 0.0, "Vzz_axis": "along c", "isotope": "209Bi", "quadrupole_coupling_size_MHz": 288, "highest_NQR_line_MHz": 48.1}, "S": {"Vzz_1e21_V_per_m2": -1.56, "asymmetry": 0.0, "isotope": "33S", "quadrupole_coupling_size_MHz": 2.62, "highest_NQR_line_MHz": 1.31}}}, "structure": {"cell": {"a": 3.791, "c": 21.031}, "sites": [["Sc", "3a", 0, 0, 0], ["Sc", "3a", 0, 0, 0.1983], ["Bi", "3a", 0, 0, 0.4317], ["S", "3a", 0, 0, 0.6017]], "relaxed_in": "r²SCAN", "starting_structure": "a calculated one from the Alexandria database"}, "ground_state": {"method": "r²SCAN", "program": "dft", "energy_above_hull_meV_per_atom": 132, "magnetic_order": "none"}, "notes_on_the_results": {"notes": ["By Löwdin's projections, Bi's p orbital along the axis of Vzz holds 1.38 electrons, and the two across it 1.23 each on average. These counts move charge from anions to cations, so they compare only between sites with like neighbours, and to about 0.03 electron. In our tests an imbalance of under 0.2 electron followed the gradient poorly.", "At Sc1, Sc2 and S, a coarser mesh of k-points may change the gradient by up to a quarter, or by 0.04 × 10²¹ V/m² where it is small."]}, "run_times": {"this_property": ["r²SCAN single point with electric field gradients, 2 runs (4 atoms, 800 eV cutoff): 24 s (5,324 k-points) and 50 s (13,500 k-points) on 16 vCPUs (AMD EPYC).", "r²SCAN single point (4 atoms, 2,916 k-points): 37 s on 4 vCPUs (AMD EPYC).", "Together these used 22 vCPU-minutes."]}}